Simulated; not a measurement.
{"formula": "K3PaNb2O9", "space_group": "P-3m1", "property": "effective masses", "method": {"name": "r²SCAN without spin–orbit coupling or phonons, as the bare bands' conductivity masses, averaged over each edge's carriers at 300 K", "program": "The DFT code and BoltzTraP2 26.3.1", "known_error": "We have no test on f bands, whose masses depend strongly on the functional."}, "notes": ["A carrier's mass is the harmonic mean over directions.", "The distance to the next band is the least at one k-point, among the states within 0.1 eV of the edge.", "In reality an actinide's 5f bands are much changed by spin–orbit coupling and by correlation, which are left out, so the figures for any edge that is made of them are only a rough guide.", "The remaining notes are on the crystal's structure and ground state.", "Few compounds of Pa have been made, so a missing competing phase is likelier than usual.", "Where empty 5f levels set the gap, that in r²SCAN can be far narrower than a hybrid functional's, and we haven't tested it against measurement."], "structure": {"cell": {"a": 5.813, "c": 7.146}, "sites": [["K", "1a", 0, 0, 0], ["K", "2d", "1/3", "2/3", 0.3293], ["Pa", "1b", 0, 0, 0.5], ["Nb", "2d", "1/3", "2/3", 0.8439], ["O", "3e", 0.5, 0, 0], ["O", "6i", 0.1743, 0.8257, 0.6789]], "relaxed_in": "r²SCAN", "starting_structure": "a calculated one from the Alexandria database"}, "values": {"electron_mass_mₑ": 1.0, "electron_masses_by_direction_mₑ": {"in the ab plane": 0.89, "along c": 1.4}, "electron_density_of_states_mass_mₑ": 2.7, "effective_density_of_conduction_states_at_300_K_per_cm3": 1.1e+20, "conduction_bottom_at": "Γ", "distance_to_the_next_conduction_band_eV": 0.0, "hole_mass_mₑ": 2.1, "hole_masses_by_direction_mₑ": {"in the ab plane": 2.1, "along c": 2.1}, "hole_density_of_states_mass_mₑ": 8.4, "effective_density_of_valence_states_at_300_K_per_cm3": 6.1e+20, "valence_top_at": "A", "distance_to_the_next_valence_band_eV": 0.0}, "ground_state": {"method": "r²SCAN", "program": "dft", "energy_above_hull_meV_per_atom": 18, "magnetic_order": "none"}, "notes_on_the_results": {"notes": ["Three bands meet at the valence top, to within 5 meV."]}, "run_times": {"this_property": ["r²SCAN single point with band energies, 2 runs (15 atoms, 4×4×4 k-mesh): 9 s (bands at 1 k-point) and 15 s (bands at 38 k-points) on 4 vCPUs (Intel Xeon).", "r²SCAN single point with band energies, 5 runs (15 atoms, 4×4×4 k-mesh): from 11 s (bands at 233 k-points) to 18 s (bands at 258 k-points) on 16 vCPUs (Intel Xeon), summing to 74 s.", "BoltzTraP2, band interpolation and Boltzmann transport (15 atoms, 7 bands, 748 irreducible k-points): 22 s on 4 vCPUs (AMD EPYC).", "Together these used 23 vCPU-minutes."]}}